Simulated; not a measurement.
{"formula": "ScSbSe3", "space_group": "P2_1/m", "property": "relaxed structure and formation energy", "method": {"name": "r²SCAN+rVV10", "program": "dft", "known_error": "On layered crystals in our tests, it missed measured formation enthalpies by 0.08 eV per atom and volumes by 1.9% on average. Its competing phases and elements may have used any of our builds. Put on one zero, their energies agreed within 0.13 meV per atom in nine of ten, but about one magnetic run in fifty ended in another state."}, "notes": ["A learned potential took the relaxation's first steps, and DFT finished it. No distortion of lower symmetry was looked for, except any that an order of spins or orbitals brings, so the crystal may be unstable against one.", "The values with spin–orbit coupling rest on a further run, with no atom moved. All the others leave it out.", "The hull is built from a list of measured and predicted phases of these elements, in the same method. Most of those were relaxed by a learned potential and then loosely by DFT, which in a few left the potential's cell as it was.", "In our tests the cohesive energies of 22 transition metals missed by 0.4 eV per atom on average, and a compound carries its elements' errors in proportion.", "A label such as Se1 counts that element's sites, in the structure's order.", "The formation energy is relative to hcp Sc (ferromagnetic in r²SCAN+rVV10, unlike the real metal; the moments lower that metal by about 40 meV per Sc atom), rhombohedral Sb and trigonal Se.", "Our list of phases has no other structure of this formula, so none was compared.", "Without spin–orbit coupling, a narrow gap in r²SCAN+rVV10 of a compound of Sb, Te, Hg or Tl can be too wide as well as too narrow."], "values": {"formation_energy_eV_per_atom": -1.106, "energy_above_hull_meV_per_atom": 27, "cohesive_energy_eV_per_atom": 4.13, "band_gap_eV": 0.79, "gap_is_direct": false, "least_direct_gap_eV": 1.05, "density_g_per_cm3": 5.1, "volume_Å3_per_atom": 26.31, "magnetic_order": "none", "formation_energy_with_spin_orbit_eV_per_atom": -1.101, "band_gap_with_spin_orbit_eV": 0.75, "least_direct_gap_with_spin_orbit_eV": 1.02, "dimensions_of_bonding": 2, "is_polar": false, "nearest_neighbours_Å": {"Sb–Se": 2.64, "Sc–Se": 2.7}, "neighbours": {"Sc": "6 Se at 2.70 to 2.81 Å [ScSe₆ octahedron, angles 85 to 94°]", "Sb": "6 Se (3 at 2.64 to 2.69 and 3 at 3.12 to 3.14 Å)", "Se1": "1 Sb at 2.64 Å and 2 Sc at 2.71 Å", "Se2": "2 Sb at 2.69 Å and 1 Sc at 2.81 Å", "Se3": "3 Sc (1 at 2.70 and 2 at 2.73 Å) and 3 Sb (1 at 3.12 and 2 at 3.14 Å)"}, "shortest_distances_of_other_pairs_Å": {"Sc–Sc": 3.89, "Sb–Sb": 3.89, "Sc–Sb": 3.94}, "lowest_mixture_of_other_formulas": [{"formula": "Sb2Se3", "space_group": "Pnma", "share_of_atoms": 0.5, "formation_energy_eV_per_atom": -0.289, "structure_is_from": "the Materials Project"}, {"formula": "Sc2Se3", "space_group": "Fddd", "share_of_atoms": 0.5, "formation_energy_eV_per_atom": -1.976, "structure_is_from": "the Materials Project"}], "energy_above_that_mixture_meV_per_atom": 27}, "structure": {"cell": {"a": 7.007, "b": 3.888, "c": 9.657, "beta": 89.94}, "sites": [["Sc", "2e", 0.0688, 0.25, 0.326], ["Sb", "2e", 0.4195, 0.25, 0.7017], ["Se", "2e", 0.0876, 0.25, 0.8323], ["Se", "2e", 0.397, 0.25, 0.1587], ["Se", "2e", 0.7772, 0.25, 0.5095]], "relaxed_in": "r²SCAN+rVV10", "before_relaxation": {"source": "a calculated one from the Alexandria database", "space_group": "P2_1/m", "cell": {"a": 7.052, "b": 3.931, "c": 10.258, "beta": 90.24}, "sites": [["Sc", "2e", 0.068, 0.25, 0.3358], ["Sb", "2e", 0.4206, 0.25, 0.6913], ["Se", "2e", 0.0859, 0.25, 0.814], ["Se", "2e", 0.3932, 0.25, 0.1761], ["Se", "2e", 0.7745, 0.25, 0.5077]]}}, "notes_on_the_results": {"notes": ["Through its 6 Se, Sc shares edges with 4 Sc and 5 Sb, and corners with 3 Sb. Through its 6 Se, Sb shares edges with 5 Sc and 4 Sb, and corners with 3 Sc.", "The strongest bonds, judged by their lengths, form layers, and the shortest contact between those is Se–Se at 3.83 Å.", "No moments survive from a start with parallel spins.", "The band gap is indirect, from the zone-boundary point k = (0.5, 0, 0) to a point near k = (0.02, 0, 0.26). The least direct gap lies at the zone-boundary point k = (0.5, 0, 0). Here k is in the reciprocal axes of the conventional cell."]}, "run_times": {"relaxation_and_ground_state": ["The learned potential PET-MAD, first guess at the structure, which DFT may not use (10 atoms): 17 s on 4 vCPUs (AMD EPYC).", "r²SCAN+rVV10 single point, 2 runs (10 atoms): 7 s (48 k-points) and 10 s (36 k-points, spin-polarised) on 4 vCPUs (AMD EPYC).", "r²SCAN+rVV10 relaxation, 2 runs (10 atoms): 9 s (144 k-points, 4 steps) and 12 s (36 k-points, 10 steps) on 16 vCPUs (AMD EPYC).", "r²SCAN+rVV10 single point with band energies, 2 runs (10 atoms, 96 k-points): 7 s (bands at 40 k-points) and 11 s (bands at 139 k-points) on 16 vCPUs (AMD EPYC).", "r²SCAN+rVV10+SOC single point with band energies (10 atoms, 48 k-points, bands at 15 k-points): 10 s on 16 vCPUs (AMD EPYC).", "Together these used 15 vCPU-minutes."]}}